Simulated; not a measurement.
{"title": "On fluorinated monoclinic HfO₂(-111), with 18.3 F per nm², one Hf atom takes 1 Br in exchange for the surface's halide", "sort": "ligand exchange", "process": "A model of a step in thermal atomic layer etching. Materials and reagents are varied systematically, so this pair needn't be a known or workable etch.", "surface": "fluorinated monoclinic HfO₂(-111), with 18.3 F per nm². The reacting atom is one of the top Hf atoms, chosen for its bonds to F. As prepared it has 5 F and 3 O as neighbours, of which 1 F is terminal. But the starting surface here is a rebuilt form that a search found, 1.19 eV below the prepared one in r²SCAN+rVV10, in which the Hf atom has already come out onto the surface, 6.3 Å from its site, and has 6 F as neighbours. An O and an F have also traded sites 8 Å from that atom, which gives 0.2 eV of that gain.", "notation": "Each energy is that of its equation's right side less the left, so it's negative where energy is released. What isn't in square brackets is a gas.", "series": [{"series": "On fluorides and fluorinated surfaces, a metal atom takes 1 Br in exchange for the surface's halide", "what_changes": "the surface", "here": "fluorinated monoclinic HfO₂(-111), with 18.3 F per nm²"}, {"series": "On surfaces of HfO₂ that end in a halide, a metal atom takes 1 Br in exchange for the surface's halide", "what_changes": "the face or the site", "here": "fluorinated monoclinic HfO₂(-111), with 18.3 F per nm²"}, {"series": "On fluorinated monoclinic HfO₂(-111), with 18.3 F per nm², one Hf atom takes 1 of an anionic ligand in exchange for the surface's halide", "what_changes": "the ligand", "here": "Br"}, {"series": "On fluorinated monoclinic HfO₂(-111), with 18.3 F per nm², one Hf atom takes one Br after another", "what_changes": "their number", "here": 1}], "method": {"slab": "The slab was cut from the bulk crystal, with 3 trilayers, of which the lowest is held. Some of the top layer's O were each exchanged for two F, at places that were sought with the learned potential PET-MAD and ranked in r²SCAN+rVV10. That layer is an oxyfluoride, with about a quarter of the F below the surface. Its back has the same ending, which is held too. For this record DFT relaxed all but the 48 held atoms of the slab's 132 (Hf₃₆O₄₈F₄₈), in a periodic cell of 11.87 by 12.09 Å at 114° (1.31 nm²) that is 30 Å high.", "dft": "Plane-wave PAW DFT in our DFT code, with a cutoff of 570 eV (around which the plane waves fade out), the Γ point alone, Gaussian smearing of 0.02 eV and a dipole correction. Each gas is one molecule in a box, at the same cutoff. Structures were converged on r²SCAN+rVV10's own forces, to 0.03 eV/Å unless a doubt says otherwise, by our optimiser, in which a learned potential only chooses the next point. Each energy is then a single point with a search for lower electronic states, magnetic ones included. The values in HSE06-D3(BJ), rev-vdW-DF2, RPBE and ωB97M-V are such single points on r²SCAN+rVV10's structures, and not those methods' own minima or saddles. RPBE has no dispersion term, so can put a state that dispersion binds, as it does a large adsorbed molecule, far too high.", "search": "Each changed surface was searched with the potential PET-MAD-S 1.6, learned from r²SCAN without spin, with D3(BJ) added, in 624 to 816 relaxations from random starts, short hot dynamics, ligands placed anew and hops of anions. Only forms in which every ligand is whole and bonded to the reacting atom, and no other metal atom has moved by over 1.6 Å, were counted. Those counts include a deeper search, from new starts and with more moves of anions, for the starting surface, the surface with 1 Br on its Hf atom and 1 F fewer and the surface without its Hf atom and 4 F. The prepared surface stays the start unless DFT puts another form over 0.1 eV lower. A further search began from a form of the state before that DFT had relaxed. More starts were then made from these states' forms and their relatives' (with other ligands, or more or fewer, on this slab or a like one), and most were first relaxed and ranked with a second learned potential. Such a start led DFT to the given form of [the starting surface] and [the surface without its Hf atom and 4 F]. This record's counts and times leave out that ranking, and the starts that weren't kept. Molecules' shapes and spins were searched with the learned potential OrbMol-v2. DFT relaxed the lowest one or few of each, and its own lowest is given. A lower form may exist."}, "known_errors": ["This sort missed our check against the temperatures at which chlorosilanes and TiCl₄ begin to etch fluoride powders, which tests only an order. Over 17 cases, the energy of an atom's whole removal from one flat face in r²SCAN+rVV10 put 28 of 38 like pairs (74%) in the measured order, where the mark was 75% and chance gives 50%. Those cases rest on seven slabs, and no other ligand or sort of surface was tested.", "A search with twice the effort and another seed led DFT to a form of one of the changed surfaces over 0.1 eV lower in 11 of 46 repeated cases (by up to 1.33 eV). Those repeats were made without any deeper search. On halides, slabs with 1.5 to 2.1 times the atoms changed 12 cases' energies by 0.076 eV on average (2.1% of their mean size), and by at most 0.22. VASP, on the same structures and where it found the same total moments, changed 26 cases' energies by 0.035 eV on average (1.3% of their mean size), and by at most 0.18. A finer k-mesh changed 24 cases' energies by 0.007 eV on average (0.2% of their mean size), and by at most 0.08.", "With two or more ligands on the atom, one search alone can miss a far lower form. ", "Molecules and crystals passed our check of the changes between like cases, against measured or tabulated enthalpies, which include the vibrations that these energies lack. r²SCAN+rVV10's mean errors, with their shares of the enthalpies' mean size, were 0.17 eV (5%) for 19 sublimations of halides, 0.10 eV (9%) for 13 gaseous dimers and adducts, 0.31 eV (33%) for 9 gas reactions that each exchange two to four F for Cl (half of it from InF₃ alone) and 0.33 eV (35%) for 4 reactions that form gaseous acetylacetonates. In the first two groups its values mostly lie above the enthalpies. On r²SCAN+rVV10's structures the four shares were 4, 8, 50 and 52% in HSE06-D3(BJ); 11, 10, 39 and 46% in rev-vdW-DF2; 43, 42, 41 and 53% in RPBE; 4, 5, 35 and 24% in ωB97M-V.", "Energies are electronic ones, extrapolated to no smearing, with no zero-point, thermal or entropy terms and no spin–orbit coupling. They hold for this slab and coverage, and the slab's size wasn't varied for this case.", "These are differences between minima. No barrier was calculated, nor any decomposition of the ligands, and each gas is the one written molecule, though some would condense or form larger ones."], "values": [{"quantity": "energy to take up the last ligand from its acid", "definition": "[the starting surface] + HBr → [the surface with 1 Br on its Hf atom and 1 F fewer] + HF", "eV": {"r²SCAN+rVV10": 0.22, "HSE06-D3(BJ)": 0.1, "rev-vdW-DF2": 0.27, "RPBE": 0.34, "ωB97M-V": 0.2}, "agreement": "The 4 methods with dispersion agree on the sign, and span 0.17 eV, or 77% of r²SCAN+rVV10's value. RPBE, without dispersion, has the same sign as r²SCAN+rVV10."}, {"quantity": "energy for the atom to leave with its ligands", "definition": "[the surface with 1 Br on its Hf atom and 1 F fewer] → [the surface without its Hf atom and 4 F] + HfF₃Br", "eV": {"r²SCAN+rVV10": 2.73, "HSE06-D3(BJ)": 2.6, "rev-vdW-DF2": 2.14, "RPBE": 0.9, "ωB97M-V": 2.84}, "agreement": "The 4 methods with dispersion agree on the sign, and span 0.70 eV, or 26% of r²SCAN+rVV10's value. RPBE, without dispersion, has the same sign as r²SCAN+rVV10."}, {"quantity": "energy for the atom to leave as its plain halide", "definition": "[the starting surface] → [the surface without its Hf atom and 4 F] + HfF₄", "eV": {"r²SCAN+rVV10": 2.78, "HSE06-D3(BJ)": 2.59, "rev-vdW-DF2": 2.19, "RPBE": 1.03, "ωB97M-V": 2.87}, "agreement": "The 4 methods with dispersion agree on the sign, and span 0.68 eV, or 24% of r²SCAN+rVV10's value. RPBE, without dispersion, has the same sign as r²SCAN+rVV10."}, {"quantity": "energy of the whole removal from this site", "definition": "[the starting surface] + HBr → [the surface without its Hf atom and 4 F] + HfF₃Br + HF", "eV": {"r²SCAN+rVV10": 2.95, "HSE06-D3(BJ)": 2.69, "rev-vdW-DF2": 2.41, "RPBE": 1.24, "ωB97M-V": 3.04}, "agreement": "The 4 methods with dispersion agree on the sign, and span 0.63 eV, or 21% of r²SCAN+rVV10's value. RPBE, without dispersion, has the same sign as r²SCAN+rVV10."}, {"quantity": "energy to take up the last ligand from another reagent", "definition": "[the starting surface] + SiBr₄ → [the surface with 1 Br on its Hf atom and 1 F fewer] + SiFBr₃", "eV": {"r²SCAN+rVV10": -0.33, "HSE06-D3(BJ)": -0.31, "rev-vdW-DF2": -0.21, "RPBE": -0.11, "ωB97M-V": -0.33}, "agreement": "The 4 methods with dispersion agree on the sign, and span 0.12 eV, or 36% of r²SCAN+rVV10's value. RPBE, without dispersion, has the same sign as r²SCAN+rVV10."}, {"quantity": "energy of the whole removal from this site by that reagent", "definition": "[the starting surface] + SiBr₄ → [the surface without its Hf atom and 4 F] + HfF₃Br + SiFBr₃", "eV": {"r²SCAN+rVV10": 2.4, "HSE06-D3(BJ)": 2.29, "rev-vdW-DF2": 1.93, "RPBE": 0.78, "ωB97M-V": 2.51}, "agreement": "The 4 methods with dispersion agree on the sign, and span 0.58 eV, or 24% of r²SCAN+rVV10's value. RPBE, without dispersion, has the same sign as r²SCAN+rVV10."}], "states": {"about": "All of these are r²SCAN+rVV10's, unless a key names another method. An atom's number is its place in the cell, and a bonded neighbour is any atom within about 1.3 times the sum of the covalent radii. A slab's gap and edges are those of the whole thin slab at its k-points, surface states and underside included, so they aren't the material's own. Where a molecule has no bound empty level, its LUMO is a state of its box. The dipole is the whole cell's, and is positive where its positive end is on top. Numbers differ from state to state. Positions are those of the reacting atom, its ligands and their bonded neighbours, or of the atoms around a vacancy, with the vacuum along +z.", "each": [{"state": "the starting surface", "formula": "Hf₃₆O₄₈F₄₈", "other_starts_relaxed_by_dft_lie_higher_by_eV": [0.22, 0.35, 0.62, 0.67, 0.68, 0.76, 0.77, 0.9, 1.19], "bonded_neighbours_Å": {"Hf112": "F127 1.88, F131 1.89, F95 1.89, F125 2.19, F130 2.20, F128 2.22"}, "bonds_that_tie_it_to_the_surface_Å": {"Hf112": [2.19, 2.2, 2.22]}, "bader_charges_e": {"Hf112": 2.85}, "gap_eV": {"r²SCAN+rVV10": 5.09, "HSE06-D3(BJ)": 6.27}, "band_edges_from_the_vacuum_eV": {"r²SCAN+rVV10": {"highest_filled": -9.91, "lowest_empty": -4.83}, "HSE06-D3(BJ)": {"highest_filled": -10.78, "lowest_empty": -4.51}}, "dipole_e_Å": -0.24, "positions_Å": "F95 0.26 -3.77 18.75; Hf112 -0.50 -2.18 18.07; F125 -1.22 -0.74 16.59; F127 -1.98 -1.86 19.19; F128 0.85 -2.43 16.33; F130 -1.84 -3.41 16.84; F131 0.70 -0.86 18.68"}, {"state": "the surface with 1 Br on its Hf atom and 1 F fewer", "formula": "Hf₃₆O₄₈BrF₄₇", "other_starts_relaxed_by_dft_lie_higher_by_eV": [0.22, 0.38, 0.38, 0.38, 1.43, 1.64, 1.67, 1.67], "bonded_neighbours_Å": {"Hf112": "F121 1.88, F101 1.88, F129 2.19, F116 2.19, F120 2.21, Br132 2.49"}, "bonds_that_tie_it_to_the_surface_Å": {"Hf112": [2.19, 2.19, 2.21]}, "ligands'_bonds_to_metal_atoms_Å": ["Br: Br132–Hf112 2.49"], "rise_from_its_starting_place_Å": 0.0, "bader_charges_e": {"Hf112": 2.74, "Br132": -0.6}, "gap_eV": {"r²SCAN+rVV10": 3.37, "HSE06-D3(BJ)": 4.26}, "band_edges_from_the_vacuum_eV": {"r²SCAN+rVV10": {"highest_filled": -8.21, "lowest_empty": -4.84}, "HSE06-D3(BJ)": {"highest_filled": -8.78, "lowest_empty": -4.52}}, "dipole_e_Å": -0.26, "positions_Å": "F101 0.66 -0.81 18.63; Hf112 -0.49 -2.18 18.07; F116 -1.22 -0.75 16.58; F120 0.84 -2.42 16.33; F121 -1.99 -1.82 19.14; F129 -1.82 -3.40 16.84; Br132 0.54 -4.20 19.12"}, {"state": "HBr", "formula": "HBr", "bonded_neighbours_Å": {"H1": "Br2 1.42"}, "bader_charges_e": {"H1": 0.13, "Br2": -0.13}}, {"state": "HF", "formula": "HF", "bonded_neighbours_Å": {"H1": "F2 0.92"}, "bader_charges_e": {"H1": 0.72, "F2": -0.72}}, {"state": "the surface without its Hf atom and 4 F", "formula": "Hf₃₅O₄₈F₄₄", "other_starts_relaxed_by_dft_lie_higher_by_eV": [0.29, 0.32, 0.35, 0.35, 0.69, 0.93, 1.0, 1.0, 1.02, 1.18], "bonded_neighbours_Å": {"F124": "Hf105 1.89", "F126": "Hf111 1.89", "F121": "Hf103 1.89", "Hf105": "F124 1.89, F100 2.22, O93 2.11, O110 2.14, O88 2.18, O86 2.21, O80 2.23", "F123": "Hf106 1.90", "Hf112": "F127 1.87, F116 2.10, F99 2.22, F113 2.43, O85 2.05, O110 2.12, O88 2.14", "Hf106": "F123 1.90, F119 2.18, O89 2.10, O108 2.12, O85 2.14, O91 2.23, O79 2.27"}, "gap_eV": {"r²SCAN+rVV10": 5.04, "HSE06-D3(BJ)": 6.23}, "dipole_e_Å": -0.01, "positions_Å": "Hf105 -3.50 9.35 14.50; Hf106 2.61 13.06 14.53; Hf112 -0.61 10.79 15.18; F121 -6.46 10.78 16.63; F123 2.82 12.85 16.41; F124 -3.72 9.42 16.38; F126 -7.11 7.24 16.94"}, {"state": "HfF₃Br", "formula": "HfBrF₃", "bonded_neighbours_Å": {"Hf1": "F4 1.88, F3 1.88, F2 1.88, Br5 2.47"}, "bader_charges_e": {"Hf1": 2.65, "F2": -0.69, "F3": -0.69, "F4": -0.69, "Br5": -0.6}, "homo_lumo_gap_eV": {"r²SCAN+rVV10": 6.44, "HSE06-D3(BJ)": 7.35}, "positions_Å": "Hf1 8.19 8.30 8.04; F2 8.30 9.47 6.57; F3 8.07 6.54 7.39; F4 9.76 8.46 9.05; Br5 6.22 8.85 9.42"}, {"state": "HfF₄", "formula": "HfF₄", "bonded_neighbours_Å": {"Hf1": "F5 1.89, F2 1.89, F4 1.89, F3 1.89"}, "bader_charges_e": {"Hf1": 2.78, "F5": -0.69}}, {"state": "SiBr₄", "formula": "SiBr₄", "bonded_neighbours_Å": {"Si1": "Br4 2.19, Br3 2.19, Br5 2.19, Br2 2.19"}, "bader_charges_e": {"Si1": 2.72, "Br5": -0.68}}, {"state": "SiFBr₃", "formula": "SiBr₃F", "bonded_neighbours_Å": {"Si1": "F2 1.58, Br3 2.18, Br4 2.18, Br5 2.18"}, "bader_charges_e": {"Si1": 2.94, "F2": -0.86, "Br5": -0.69}}]}, "run_times": ["r²SCAN+rVV10 relaxation in our DFT code, with the learned potential PET-MAD choosing the steps, 35 runs (127 to 132 atoms): 49 to 281 s each on 16 vCPUs (AMD EPYC, AMD EPYC 9755, Intel Xeon).", "r²SCAN+rVV10 single point in our DFT code, with a search for lower electronic states, 35 runs (127 to 132 atoms): 107 to 567 s each on 16 vCPUs (AMD EPYC, AMD EPYC 9755, Intel Xeon).", "search for low forms with the learned potential PET-MAD and D3(BJ), 9 runs (127 to 132 atoms): 1,210 to 7,821 s each on 16 vCPUs (AMD EPYC, Intel Xeon).", "search for low forms with the learned potential PET-MAD and D3(BJ), 2 runs (132 atoms): 2,645 to 3,143 s each on 32 vCPUs (AMD EPYC).", "rev-vdW-DF2 single point in our DFT code, with a search for lower electronic states, 4 runs (127 to 132 atoms): 71 to 145 s each on 16 vCPUs (AMD EPYC, AMD EPYC 9755).", "RPBE single point in our DFT code, with a search for lower electronic states, 4 runs (127 to 132 atoms): 51 to 153 s each on 16 vCPUs (AMD EPYC, AMD EPYC 9755).", "HSE06-D3(BJ) single point in our DFT code, with a search for lower electronic states, 3 runs (127 to 132 atoms): 23 to 25 s each on one H100.", "ωB97M-V single point in our DFT code, with a search for lower electronic states, 3 runs (127 to 132 atoms): 56 to 64 s each on one H100.", "HSE06-D3(BJ) single point in our DFT code, with a search for lower electronic states (132 atoms): 587 s on 16 vCPUs (AMD EPYC).", "ωB97M-V single point in our DFT code, with a search for lower electronic states (132 atoms): 1,763 s on 16 vCPUs (AMD EPYC).", "search for a molecule's low forms with the learned potential OrbMol-v2, 6 runs (2 to 5 atoms): 9 to 16 s each on 8 vCPUs (AMD EPYC, Intel Xeon).", "r²SCAN+rVV10 relaxation of a molecule in our DFT code, with the learned potential OrbMol-v2 choosing the steps, 6 runs (2 to 5 atoms): 12 to 24 s each on 16 vCPUs (AMD EPYC).", "r²SCAN+rVV10 single point of a molecule in our DFT code, with a search for lower electronic states, 6 runs (2 to 5 atoms): 32 to 120 s each on 8 vCPUs (AMD EPYC, Intel Xeon).", "rev-vdW-DF2 single point of a molecule in our DFT code, with a search for lower electronic states, 6 runs (2 to 5 atoms): 18 to 67 s each on 8 vCPUs (AMD EPYC, Intel Xeon).", "RPBE single point of a molecule in our DFT code, with a search for lower electronic states, 6 runs (2 to 5 atoms): 9 to 17 s each on 8 vCPUs (AMD EPYC).", "HSE06-D3(BJ) single point of a molecule in our DFT code, with a search for lower electronic states, 2 runs (2 atoms): 19 to 21 s each on 8 vCPUs (AMD EPYC).", "ωB97M-V single point of a molecule in our DFT code, with a search for lower electronic states, 2 runs (2 atoms): 59 to 66 s each on 8 vCPUs (AMD EPYC).", "HSE06-D3(BJ) single point of a molecule in our DFT code, with a search for lower electronic states (5 atoms): 26 s on 16 vCPUs (AMD EPYC).", "ωB97M-V single point of a molecule in our DFT code, with a search for lower electronic states (5 atoms): 93 s on 16 vCPUs (Intel Xeon).", "HSE06-D3(BJ) single point of a molecule in our DFT code, with a search for lower electronic states, 3 runs (5 atoms): 11 s each on one H200.", "ωB97M-V single point of a molecule in our DFT code, with a search for lower electronic states, 2 runs (5 atoms): 17 s each on one H100.", "ωB97M-V single point of a molecule in our DFT code, with a search for lower electronic states (5 atoms): 17 s on one H200."]}